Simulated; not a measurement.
{"material": "amorphous Sc₀.₉Mg₀.₁O₁.₄₅ on InP", "family": "amorphous insulators on silicon, germanium and other cubic channels", "design": {"channel": "InP", "host": "Sc", "guest": "Mg", "share": 0.1, "nitrogen": 0}, "what": "one cell of amorphous Sc₀.₉Mg₀.₁O₁.₄₅", "formula": "Mg4Sc40O64", "method": "Quenched from the melt with the learned potential PET-MAD, which also gave the vibrations, and relaxed with its cell in r²SCAN (our DFT code). The gap with vibrations is from one snapshot, so its difference from the gap at rest is noisy. A gap is at Γ. It passes over one filled level for every 20 anions, and up to as many empty ones that are spread over fewer than ten atoms. Our DFT code is version 0.2.0, and VASP is version 6.6.1, in our patched build r10. PET-MAD gives forces in two ways, as the gradient of its energy and by a quicker direct prediction, which needn't agree with it. This cell was quenched with the gradient, and the glasses in the method's own check against measurements with the direct forces. The optical permittivity is from r²SCAN in VASP.", "check_against_measurements": {"summary": "This method failed its check, against internal photoemission from one group on 12 channels and photoemission from seven groups on silicon. Between channels, a change in the insulator's conduction edge over the channel's valence edge was 0.68 eV off (root mean square), where 0.5 was allowed and predicting no change gives 0.70. A change of insulator was 0.69 eV off for electrons, against 0.64, and 0.87 for holes, against 0.92. Without silica, both were about twice as far off as predicting no change. Against internal photoemission, the conduction edges of insulators other than silica lay 0.5 eV too low on silicon, on average, and 0.5 eV too high on germanium. Barriers for holes were 0.7 eV too high on average, and Al₂O₃'s and HfO₂'s on silicon 0.9 to 2.3 eV too high. Nine of the alloy channels weren't compared, SiGe among them. The channel's gap, which the barrier for electrons subtracts, is unchecked, as are the density, the permittivity and the bonds.", "properties": {}}, "caveats": ["By our own rule, a cell is partly crystallised if its cations' strongest Bragg peak is over half a perfect crystal's. Glassy ones have 0.15 to 0.4 of it, and some lie between.", "The hybrid's gaps of these glasses can miss those of real films by about 2 eV either way. Silica's is 9.9 eV against a measured 8.9 (Afanas'ev and Stesmans, 2000)."], "quench_ps": 14.1, "partly_crystallised": false, "density_g_cm3": 3.731, "optical_permittivity_zz": 4.148, "gap_ev": {"r2scan": 4.27, "hse06": 5.443, "dielectric_dependent_pbe0": 6.115, "dielectric_dependent_pbe0_with_vibrations": 5.724}, "cations": {"Mg": {"anions_around": 5.25, "median_bond_angstrom": 2.06}, "Sc": {"anions_around": 6.05, "median_bond_angstrom": 2.121}}, "largest_force_left_ev_angstrom": 0.031, "structure_from_learned_potential": {"lattice_angstrom": [[10.922, 0.0, 0.0], [0.0, 10.922, 0.0], [0.0, 0.0, 10.922]], "sites_fractional": [["Sc", 0.1365, 0.8457, 0.3966], ["Mg", 0.0829, 0.1846, 0.4881], ["Sc", 0.4054, 0.5053, 0.6053], ["O", 0.1734, 0.0303, 0.0323], ["Sc", 0.9023, 0.8744, 0.5559], ["O", 0.6209, 0.026, 0.3222], ["Sc", 0.574, 0.024, 0.9463], ["Sc", 0.9453, 0.4162, 0.9824], ["O", 0.7296, 0.2847, 0.1949], ["O", 0.8388, 0.4988, 0.1318], ["O", 0.3825, 0.6472, 0.2346], ["Sc", 0.1356, 0.1886, 0.9426], ["O", 0.272, 0.636, 0.5118], ["O", 0.0171, 0.478, 0.2904], ["O", 0.529, 0.2049, 0.8214], ["O", 0.084, 0.3597, 0.8646], ["Sc", 0.1186, 0.4046, 0.6847], ["O", 0.9781, 0.2876, 0.1207], ["Mg", 0.6359, 0.0837, 0.6817], ["Sc", 0.1341, 0.5562, 0.4066], ["Mg", 0.6124, 0.4246, 0.4545], ["Sc", 0.775, 0.5983, 0.8192], ["O", 0.6989, 0.9149, 0.6309], ["O", 0.1561, 0.5804, 0.7657], ["Sc", 0.9525, 0.0556, 0.3258], ["O", 0.6431, 0.4761, 0.8875], ["O", 0.9213, 0.5915, 0.9279], ["Sc", 0.9741, 0.6365, 0.1525], ["Sc", 0.2778, 0.0019, 0.1924], ["O", 0.4911, 0.559, 0.4526], ["O", 0.5657, 0.6078, 0.0545], ["O", 0.125, 0.6926, 0.2801], ["O", 0.489, 0.8447, 0.518], ["O", 0.6542, 0.0998, 0.0906], ["O", 0.729, 0.0441, 0.839], ["Sc", 0.4103, 0.7182, 0.4035], ["O", 0.337, 0.8542, 0.0829], ["Sc", 0.8714, 0.3302, 0.5613], ["O", 0.6139, 0.8734, 0.0472], ["Sc", 0.4889, 0.5851, 0.8871], ["Sc", 0.5007, 0.7566, 0.1255], ["O", 0.016, 0.2412, 0.6509], ["O", 0.9692, 0.1104, 0.9399], ["O", 0.3305, 0.627, 0.977], ["O", 0.1737, 0.856, 0.8008], ["Sc", 0.3763, 0.998, 0.4758], ["Sc", 0.8195, 0.1789, 0.0581], ["O", 0.1175, 0.5188, 0.0756], ["O", 0.0953, 0.9551, 0.2467], ["O", 0.8821, 0.7247, 0.7134], ["O", 0.0236, 0.4727, 0.546], ["Sc", 0.7302, 0.6511, 0.3091], ["Sc", 0.4469, 0.4705, 0.26], ["O", 0.0808, 0.7636, 0.0451], ["O", 0.8749, 0.0275, 0.1589], ["O", 0.4155, 0.6628, 0.7168], ["O", 0.6422, 0.7231, 0.8128], ["O", 0.9535, 0.9819, 0.7027], ["O", 0.7576, 0.2183, 0.6569], ["O", 0.0222, 0.7331, 0.5062], ["Sc", 0.0075, 0.9431, 0.0563], ["Sc", 0.6629, 0.4495, 0.0892], ["O", 0.9048, 0.8585, 0.9302], ["O", 0.8048, 0.4735, 0.6863], ["Sc", 0.2402, 0.7247, 0.6759], ["Sc", 0.8834, 0.6048, 0.5621], ["Sc", 0.3152, 0.2604, 0.4017], ["O", 0.8102, 0.302, 0.914], ["O", 0.4867, 0.102, 0.586], ["O", 0.4081, 0.0874, 0.0199], ["O", 0.2458, 0.3053, 0.0414], ["O", 0.2818, 0.3629, 0.5972], ["O", 0.2443, 0.884, 0.5708], ["Sc", 0.6605, 0.3402, 0.7673], ["Sc", 0.2351, 0.6954, 0.121], ["Sc", 0.3843, 0.213, 0.6836], ["Sc", 0.1439, 0.004, 0.6678], ["O", 0.3809, 0.1102, 0.3085], ["O", 0.2543, 0.1324, 0.5448], ["O", 0.4993, 0.347, 0.1148], ["Sc", 0.2251, 0.484, 0.9277], ["O", 0.5975, 0.7814, 0.29], ["O", 0.8396, 0.7504, 0.2037], ["O", 0.313, 0.8764, 0.3383], ["O", 0.2455, 0.1185, 0.8003], ["O", 0.4953, 0.3158, 0.3654], ["Sc", 0.7173, 0.929, 0.1864], ["Sc", 0.8855, 0.1368, 0.7788], ["Mg", 0.7889, 0.8755, 0.7981], ["Sc", 0.4186, 0.2693, 0.9735], ["O", 0.2679, 0.4315, 0.3213], ["O", 0.461, 0.9285, 0.8171], ["O", 0.5435, 0.3869, 0.6292], ["O", 0.6274, 0.506, 0.2646], ["O", 0.8323, 0.9404, 0.397], ["O", 0.793, 0.4562, 0.4384], ["Sc", 0.0197, 0.7388, 0.8658], ["Sc", 0.8664, 0.3703, 0.2805], ["O", 0.1518, 0.2194, 0.3236], ["O", 0.0468, 0.9984, 0.4859], ["Sc", 0.1383, 0.3586, 0.1974], ["Sc", 0.536, 0.8139, 0.6997], ["Sc", 0.6573, 0.891, 0.4458], ["Sc", 0.565, 0.1814, 0.2409], ["O", 0.7635, 0.7191, 0.4784], ["Sc", 0.3038, 0.9543, 0.9168], ["O", 0.9154, 0.2277, 0.4076], ["O", 0.3836, 0.4178, 0.8504]]}, "structure_after_r2scan": {"lattice_angstrom": [[10.986, -0.185, 0.172], [-0.185, 10.859, 0.206], [0.172, 0.206, 10.901]], "sites_fractional": [["Sc", 0.1367, 0.8478, 0.3963], ["Mg", 0.0766, 0.1861, 0.4933], ["Sc", 0.4074, 0.5076, 0.606], ["O", 0.1718, 0.0233, 0.0269], ["Sc", 0.9006, 0.8851, 0.5594], ["O", 0.6058, 0.0248, 0.3307], ["Sc", 0.5724, 0.026, 0.95], ["Sc", 0.951, 0.4171, 0.9804], ["O", 0.7272, 0.2825, 0.197], ["O", 0.846, 0.4945, 0.1246], ["O", 0.3782, 0.6477, 0.2359], ["Sc", 0.138, 0.1842, 0.9363], ["O", 0.2743, 0.6353, 0.5115], ["O", 0.0202, 0.4727, 0.2906], ["O", 0.529, 0.2028, 0.8238], ["O", 0.0894, 0.3571, 0.863], ["Sc", 0.1188, 0.4095, 0.6822], ["O", 0.9734, 0.283, 0.1274], ["Mg", 0.635, 0.0852, 0.6849], ["Sc", 0.1453, 0.5471, 0.4004], ["Mg", 0.6078, 0.4204, 0.4522], ["Sc", 0.7759, 0.5991, 0.8154], ["O", 0.6984, 0.9186, 0.6357], ["O", 0.1641, 0.5789, 0.7632], ["Sc", 0.9615, 0.0643, 0.3213], ["O", 0.6443, 0.4723, 0.8922], ["O", 0.9258, 0.5844, 0.9092], ["Sc", 0.977, 0.6317, 0.1653], ["Sc", 0.2825, 0.0005, 0.1838], ["O", 0.4981, 0.5634, 0.4509], ["O", 0.5538, 0.5924, 0.0659], ["O", 0.1278, 0.6904, 0.2818], ["O", 0.4859, 0.8442, 0.523], ["O", 0.6509, 0.0981, 0.0956], ["O", 0.7278, 0.0437, 0.8415], ["Sc", 0.4157, 0.7223, 0.3993], ["O", 0.3387, 0.8507, 0.0782], ["Sc", 0.8728, 0.3383, 0.559], ["O", 0.6196, 0.8728, 0.0478], ["Sc", 0.4932, 0.5817, 0.8891], ["Sc", 0.4997, 0.7521, 0.1204], ["O", 0.0129, 0.2481, 0.6517], ["O", 0.9689, 0.1101, 0.942], ["O", 0.3342, 0.626, 0.9757], ["O", 0.1783, 0.8539, 0.7979], ["Sc", 0.383, 0.9996, 0.4703], ["Sc", 0.8212, 0.1781, 0.0615], ["O", 0.116, 0.5154, 0.0699], ["O", 0.0956, 0.955, 0.2453], ["O", 0.8787, 0.7332, 0.7124], ["O", 0.0228, 0.4815, 0.5457], ["Sc", 0.7208, 0.6499, 0.3216], ["Sc", 0.4523, 0.4749, 0.2478], ["O", 0.0794, 0.7601, 0.0458], ["O", 0.8728, 0.0246, 0.1625], ["O", 0.42, 0.6612, 0.7166], ["O", 0.6386, 0.7196, 0.8209], ["O", 0.9561, 0.9868, 0.7075], ["O", 0.7579, 0.2234, 0.661], ["O", 0.0135, 0.7459, 0.5045], ["Sc", 0.0035, 0.9375, 0.0614], ["Sc", 0.6693, 0.4442, 0.0885], ["O", 0.903, 0.854, 0.9352], ["O", 0.7974, 0.4778, 0.6828], ["Sc", 0.2502, 0.7254, 0.6743], ["Sc", 0.8827, 0.6142, 0.5582], ["Sc", 0.3095, 0.2588, 0.3943], ["O", 0.8142, 0.3019, 0.9151], ["O", 0.4883, 0.0999, 0.5879], ["O", 0.4044, 0.0845, 0.0239], ["O", 0.2442, 0.3013, 0.0388], ["O", 0.2796, 0.3674, 0.5962], ["O", 0.2425, 0.8864, 0.565], ["Sc", 0.6604, 0.3421, 0.766], ["Sc", 0.2345, 0.6915, 0.1168], ["Sc", 0.3914, 0.2174, 0.6771], ["Sc", 0.1475, 0.0028, 0.665], ["O", 0.3758, 0.115, 0.3002], ["O", 0.257, 0.1352, 0.5417], ["O", 0.5009, 0.3389, 0.115], ["Sc", 0.2282, 0.4825, 0.9227], ["O", 0.5938, 0.7816, 0.2903], ["O", 0.8447, 0.7392, 0.2179], ["O", 0.3178, 0.8783, 0.3346], ["O", 0.2494, 0.1173, 0.797], ["O", 0.4892, 0.3166, 0.3656], ["Sc", 0.7064, 0.9361, 0.1927], ["Sc", 0.8864, 0.1404, 0.781], ["Mg", 0.7866, 0.8762, 0.8072], ["Sc", 0.4183, 0.2687, 0.9744], ["O", 0.268, 0.4286, 0.3106], ["O", 0.4654, 0.9277, 0.8215], ["O", 0.5367, 0.3785, 0.6292], ["O", 0.6328, 0.4983, 0.2645], ["O", 0.8294, 0.9538, 0.4004], ["O", 0.7922, 0.4642, 0.4359], ["Sc", 0.0183, 0.7435, 0.8653], ["Sc", 0.8629, 0.3697, 0.2803], ["O", 0.1423, 0.2138, 0.3236], ["O", 0.0472, 0.0027, 0.4852], ["Sc", 0.1348, 0.3541, 0.1935], ["Sc", 0.5392, 0.8154, 0.7044], ["Sc", 0.6588, 0.8922, 0.4532], ["Sc", 0.5589, 0.184, 0.2434], ["O", 0.7551, 0.7237, 0.486], ["Sc", 0.3024, 0.9523, 0.9117], ["O", 0.9125, 0.233, 0.4111], ["O", 0.3885, 0.4193, 0.8491]]}, "run_times": ["r²SCAN and HSE06 on the channel's crystal in our DFT code (8 atoms): 28 s on 16 vCPUs (AMD EPYC).", "melt and quench of the insulator on the channel with PET-MAD, 10 runs (247 atoms): 612 to 2,354 s each on 16 vCPUs (AMD EPYC, Intel Xeon).", "r²SCAN relaxation of the stack in our DFT code, 10 runs (247 atoms): 289 to 484 s each on 16 vCPUs (AMD EPYC, Intel Xeon).", "melt, quench and vibrations of the glass with PET-MAD, on its energy's gradient, 6 runs (108 atoms): 1,767 to 1,915 s each on 4 vCPUs (Intel Xeon).", "r²SCAN relaxation of the glass in our DFT code, 6 runs (108 atoms): 91 to 303 s each on 16 vCPUs (AMD EPYC, Intel Xeon).", "levels of the glass in our DFT code, once with HSE06 and twice with dielectric-dependent PBE0, 6 runs (108 atoms): 228 to 357 s each on 16 vCPUs (AMD EPYC)."]}